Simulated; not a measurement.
{"formula": "MoN", "space_group": "P6_3/mmc", "property": "dilute substitutional solute", "of": {"solute": "Ti", "on_the_site_of": "Mo"}, "method": {"name": "r²SCAN supercell, relaxed in a fixed cell and corrected for its strain", "program": "dft", "known_error": "In pure non-magnetic metals, plain r²SCAN missed 22 measured heats of solution by 0.13 eV on average and up to 0.5, 32 changes of volume by 0.6 Å³ and up to 3.8, with transition metals' the worst, and 18 bindings with a vacancy by 0.07 eV and up to 0.2, and all three heats at saturation were 0.3 to 0.7 eV too high; no compound was checked."}, "notes": ["One atom of Ti took the place of one of Mo in a supercell of 96 atoms that repeats every 9.9 Å, and the atoms were relaxed in the fixed cell. Each of two unlike sites was calculated.", "No site between the atoms was calculated. Each relaxation kept its starting symmetry, so a lower form with less would have been missed. Zero-point motion and the entropy of vibrations are left out.", "An element's sites are numbered in the order in which the structure lists them."], "caution": "The crystal's structure or ground state is in some doubt; see the notes after the results.", "structure": {"cell": {"a": 2.846, "c": 11.392}, "sites": [["Mo", "2a", 0, 0, 0], ["Mo", "2b", 0, 0, 0.25], ["N", "4f", "1/3", "2/3", 0.1302]], "relaxed_in": "r²SCAN", "starting_structure": "a calculated one from the Materials Project"}, "values": {"replaces": "Mo", "site": ["Mo", "2b", 0, 0, 0.25], "heat_of_solution_from_its_element_eV": -3.45, "chemical_potential_of_the_replaced_atom_for_that_heat_from_its_element_eV": 0.0, "heat_of_solution_at_saturation_eV": -0.65, "change_of_volume_Å3_per_solute_atom": -1.5}, "ground_state": {"method": "r²SCAN", "program": "dft", "energy_above_hull_meV_per_atom": 47, "magnetic_order": "none"}, "notes_on_the_results": {"notes": ["Its heat of solution on Mo2 is −3.45 eV, counted from ω-Ti (space group P6/mmm, lower in r²SCAN than its usual form), so dissolving it gives off heat. That is for the growth of the host that favours the solute most, with a chemical potential, counted from the element at 0 K, of 0.00 eV for Mo, in equilibrium with solid Mo₅N₆ (structure by analogy). It would be −2.78 eV on Mo1. At saturation the heat on Mo2 is −0.65 eV, with chemical potentials, counted from the elements at 0 K, of −2.80 eV for Ti and 0.00 eV for Mo, in equilibrium with solid TiN from the Materials Project. With little or no cost even then, it may dissolve far beyond the dilute limit, or form a compound that isn't listed. The other elements' sites weren't calculated, and may be cheaper. The host lies 47 meV per atom above its competing phases, which set the chemical potentials. Its own atoms' are on average that much higher, and one element's may be several times that, which would shift the heats.", "Relaxing moves the nearest atoms: 6 N by 0.01 Å inwards on average. By the cell's stress and the host's bulk modulus, each atom of Ti would shrink the crystal by 1.5 Å³, or 15% of a mean atom's volume. The Ti has next to no moment.", "The remaining notes are on the crystal's structure and ground state.", "Another structure of this formula, a measured one (COD 1532798) in space group P6_3mc, lies 14 meV per atom below the crystal."]}, "run_times": {"this_property": ["Choice of a supercell: 2 s on 16 vCPUs (Intel Xeon).", "r²SCAN single point, 3 runs (8 atoms, 2,160 k-points): 9 to 11 s each on 4 vCPUs (AMD EPYC), summing to 30 s.", "r²SCAN single point, 4 runs (96 atoms): from 51 s (3×3×3 k-mesh, spin-polarised) to 2.0 min (180 k-points) on 16 vCPUs, summing to 5.8 min.", "r²SCAN relaxation in a fixed cell, 4 runs (96 atoms, 3×3×3 k-mesh): from 32 s (4 steps) to 60 s (5 steps) on 16 vCPUs (AMD EPYC), summing to 3.1 min.", "Together these used 2.4 vCPU-hours.", "Its runs, timed or not, include those on the perfect crystal, but not any shared ones behind its elements' energies and its competing phases."]}}